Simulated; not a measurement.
{"material": "amorphous Be₀.₉Hf₀.₁O₁.₁ on Si", "family": "amorphous insulators on silicon, germanium and other cubic channels", "design": {"channel": "Si", "host": "Be", "guest": "Hf", "share": 0.1, "nitrogen": 0}, "what": "one periodic stack of amorphous Be₀.₉Hf₀.₁O₁.₁ and Si(001), with two interfaces", "formula": "Be67Hf7O97Si88", "method": "A stack is periodic, with two abrupt interfaces on Si(001), and has no native oxide, interlayer, hydrogen or fixed charge. The insulator has just enough extra anions to take the electrons of the faces' cut bonds. The insulator was melted and quenched between the faces by the learned potential PET-MAD, with every mass set to 25 u, under restraints that keep the channel whole, its back bonds free of anions, the anions apart and the film unpolarised. Then r²SCAN relaxed it for up to about eight steps at one k-point, with the channel's inner planes held, and lined up the two sides by the potentials at their atoms. The insulator's edges are medians over 6 cells of the glass alone, which PET-MAD quenched and r²SCAN relaxed. They are from PBE0 with 1/ε∞ of exact exchange, in one snapshot of PET-MAD's zero-point and 300 K vibrations. The channel's edges are HSE06's at r²SCAN's lattice, with the valence edge raised as spin–orbit coupling raises r²SCAN's. The code is our DFT code, but for the channel's lattice and spin–orbit shift and the glass's ε∞, which are VASP's.", "check_against_measurements": {"summary": "This method failed its check, against internal photoemission from one group on 12 channels and photoemission from seven groups on silicon. Between channels, a change in the insulator's conduction edge over the channel's valence edge was 0.68 eV off (root mean square), where 0.5 was allowed and predicting no change gives 0.70. A change of insulator was 0.69 eV off for electrons, against 0.64, and 0.87 for holes, against 0.92. Without silica, both were about twice as far off as predicting no change. Against internal photoemission, the conduction edges of insulators other than silica lay 0.5 eV too low on silicon, on average, and 0.5 eV too high on germanium. Barriers for holes were 0.7 eV too high on average, and Al₂O₃'s and HfO₂'s on silicon 0.9 to 2.3 eV too high. Nine of the alloy channels weren't compared, SiGe among them. The channel's gap, which the barrier for electrons subtracts, is unchecked, as are the density, the permittivity and the bonds.", "properties": {}}, "caveats": ["The potential feels no long-range field, and it sets where the ions near the interface end up, and so the interface's dipole. Melting eight pairs again in r²SCAN moved their mean barriers by up to 0.7 eV, and the standard errors leave that out.", "A stack has a gap if r²SCAN gives it over 0.3 eV at its one k-point. The others are averaged in, and the mean is unsound if they are the majority.", "By our own rule, a cell is partly crystallised if its cations' strongest Bragg peak is over half a perfect crystal's. Glassy ones have 0.15 to 0.4 of it, and some lie between.", "The hybrid's gaps of these glasses can miss those of real films by about 2 eV either way. Silica's is 9.9 eV against a measured 8.9 (Afanas'ev and Stesmans, 2000)."], "this_stack": {"electron_barrier_ev": 2.547, "hole_barrier_ev": 4.0, "r2scan_gap_at_one_k_point_ev": 1.295}, "mean_of_all_stacks": {"electron_barrier_ev": 2.727, "hole_barrier_ev": 3.819, "percent_with_a_gap": 80.0}, "partly_crystallised": false, "strongest_bragg_peak_of_the_cations": 0.142, "mean_atom_of_the_channel_faces": {"bonds_to_insulator_anions": 2.0, "bonds_to_insulator_cations": 0.0, "bonds_along_the_face": 0.0, "share_with_under_four_bonds": 0.0}, "largest_force_left_ev_angstrom": 0.219, "quench_ps": 14.7, "structure_from_learned_potential": {"lattice_angstrom": [[10.88, 0.0, 0.0], [0.0, 10.88, 0.0], [0.0, 0.0, 29.954]], "sites_fractional": [["Si", 0.9807, 0.9826, 0.4576], ["Si", 0.2801, 0.296, 0.4526], ["Si", 0.983, 0.4932, 0.4554], ["Si", 0.2719, 0.7742, 0.4523], ["Si", 0.4722, 0.9886, 0.4553], ["Si", 0.7679, 0.2914, 0.4565], ["Si", 0.5058, 0.4974, 0.4456], ["Si", 0.7638, 0.7853, 0.4578], ["Si", 0.1249, 0.3866, 0.4093], ["Si", 0.3727, 0.135, 0.4107], ["Si", 0.1192, 0.8756, 0.4102], ["Si", 0.3833, 0.638, 0.4066], ["Si", 0.6334, 0.3764, 0.4028], ["Si", 0.8728, 0.1313, 0.4148], ["Si", 0.6238, 0.8876, 0.4107], ["Si", 0.8701, 0.6344, 0.4122], ["Si", 0.0019, 0.2501, 0.3658], ["Si", 0.2474, 0.0036, 0.3652], ["Si", 0.9993, 0.7494, 0.3641], ["Si", 0.2542, 0.5063, 0.3635], ["Si", 0.5011, 0.2488, 0.3625], ["Si", 0.7525, 0.0082, 0.3652], ["Si", 0.5087, 0.7585, 0.3625], ["Si", 0.7552, 0.5092, 0.3622], ["Si", 0.125, 0.125, 0.3178], ["Si", 0.375, 0.375, 0.3178], ["Si", 0.125, 0.625, 0.3178], ["Si", 0.375, 0.875, 0.3178], ["Si", 0.625, 0.125, 0.3178], ["Si", 0.875, 0.375, 0.3178], ["Si", 0.625, 0.625, 0.3178], ["Si", 0.875, 0.875, 0.3178], ["Si", 0.0, 0.0, 0.2724], ["Si", 0.25, 0.25, 0.2724], ["Si", 0.0, 0.5, 0.2724], ["Si", 0.25, 0.75, 0.2724], ["Si", 0.5, 0.0, 0.2724], ["Si", 0.75, 0.25, 0.2724], ["Si", 0.5, 0.5, 0.2724], ["Si", 0.75, 0.75, 0.2724], ["Si", 0.125, 0.375, 0.227], ["Si", 0.375, 0.125, 0.227], ["Si", 0.125, 0.875, 0.227], ["Si", 0.375, 0.625, 0.227], ["Si", 0.625, 0.375, 0.227], ["Si", 0.875, 0.125, 0.227], ["Si", 0.625, 0.875, 0.227], ["Si", 0.875, 0.625, 0.227], ["Si", 0.0, 0.25, 0.1816], ["Si", 0.25, 0.0, 0.1816], ["Si", 0.0, 0.75, 0.1816], ["Si", 0.25, 0.5, 0.1816], ["Si", 0.5, 0.25, 0.1816], ["Si", 0.75, 0.0, 0.1816], ["Si", 0.5, 0.75, 0.1816], ["Si", 0.75, 0.5, 0.1816], ["Si", 0.125, 0.125, 0.1362], ["Si", 0.375, 0.375, 0.1362], ["Si", 0.125, 0.625, 0.1362], ["Si", 0.375, 0.875, 0.1362], ["Si", 0.625, 0.125, 0.1362], ["Si", 0.875, 0.375, 0.1362], ["Si", 0.625, 0.625, 0.1362], ["Si", 0.875, 0.875, 0.1362], ["Si", 0.0035, 0.9907, 0.0906], ["Si", 0.2575, 0.2433, 0.091], ["Si", 0.9987, 0.5017, 0.0918], ["Si", 0.2563, 0.7409, 0.0902], ["Si", 0.5007, 0.0006, 0.0908], ["Si", 0.7503, 0.2472, 0.0907], ["Si", 0.5053, 0.4946, 0.0885], ["Si", 0.7544, 0.7473, 0.0887], ["Si", 0.1261, 0.3687, 0.0512], ["Si", 0.3793, 0.122, 0.042], ["Si", 0.1257, 0.8605, 0.0455], ["Si", 0.3789, 0.6125, 0.0416], ["Si", 0.6338, 0.3725, 0.0419], ["Si", 0.8675, 0.1077, 0.0478], ["Si", 0.6283, 0.8781, 0.0459], ["Si", 0.8805, 0.6226, 0.0418], ["Si", 0.992, 0.2428, 0.0118], ["Si", 0.2775, 0.9571, 0.0038], ["Si", 0.0249, 0.7245, 0.9941], ["Si", 0.2198, 0.5038, 0.0018], ["Si", 0.5208, 0.2363, 0.9964], ["Si", 0.7233, 0.0221, 0.9952], ["Si", 0.4937, 0.7635, 0.0021], ["Si", 0.797, 0.462, 0.9966], ["Be", 0.2961, 0.0086, 0.7036], ["Be", 0.4193, 0.0545, 0.8513], ["Be", 0.298, 0.6025, 0.8806], ["O", 0.2428, 0.4299, 0.9544], ["O", 0.5817, 0.9828, 0.7377], ["O", 0.7196, 0.7553, 0.6499], ["O", 0.2526, 0.3219, 0.5923], ["Be", 0.0094, 0.0563, 0.8663], ["Be", 0.7594, 0.6949, 0.6031], ["O", 0.667, 0.776, 0.7373], ["Hf", 0.9311, 0.1639, 0.6859], ["O", 0.4835, 0.3653, 0.5436], ["O", 0.8872, 0.3406, 0.9964], ["Be", 0.1552, 0.6781, 0.6193], ["Be", 0.139, 0.4468, 0.9149], ["O", 0.353, 0.6156, 0.701], ["Be", 0.7712, 0.8409, 0.5453], ["O", 0.0279, 0.9289, 0.579], ["O", 0.7826, 0.0472, 0.7887], ["O", 0.2992, 0.7592, 0.8923], ["O", 0.9032, 0.153, 0.8886], ["Be", 0.4266, 0.2568, 0.8532], ["O", 0.8667, 0.074, 0.627], ["Hf", 0.198, 0.1816, 0.6373], ["O", 0.3022, 0.2021, 0.8366], ["O", 0.0733, 0.0529, 0.6565], ["Be", 0.658, 0.4722, 0.7538], ["O", 0.2778, 0.2723, 0.6878], ["O", 0.9356, 0.9222, 0.8724], ["Be", 0.4987, 0.329, 0.592], ["O", 0.5669, 0.7423, 0.9555], ["O", 0.0468, 0.2894, 0.6566], ["Hf", 0.6594, 0.8282, 0.9087], ["O", 0.697, 0.9977, 0.8705], ["O", 0.2753, 0.788, 0.6373], ["Be", 0.9607, 0.6579, 0.6806], ["O", 0.8554, 0.7641, 0.5752], ["O", 0.6711, 0.3105, 0.7726], ["Be", 0.9884, 0.0053, 0.6191], ["O", 0.2385, 0.7029, 0.499], ["O", 0.1533, 0.4679, 0.7142], ["Be", 0.3822, 0.4166, 0.9376], ["O", 0.9926, 0.777, 0.9462], ["Be", 0.5798, 0.7632, 0.6517], ["O", 0.2167, 0.5478, 0.6314], ["O", 0.4664, 0.6936, 0.5367], ["Be", 0.7757, 0.81, 0.6992], ["Be", 0.3411, 0.6376, 0.5272], ["Be", 0.9957, 0.7899, 0.5771], ["O", 0.0425, 0.4962, 0.7952], ["Be", 0.2131, 0.0961, 0.8559], ["O", 0.477, 0.9915, 0.8093], ["Hf", 0.5432, 0.0338, 0.5678], ["Be", 0.4445, 0.4161, 0.7825], ["Be", 0.1267, 0.631, 0.5263], ["O", 0.5401, 0.4294, 0.6263], ["Be", 0.8936, 0.429, 0.9137], ["Be", 0.4805, 0.5267, 0.8587], ["O", 0.6945, 0.4229, 0.701], ["Be", 0.2581, 0.2603, 0.793], ["O", 0.6994, 0.7577, 0.5071], ["O", 0.49, 0.3679, 0.83], ["Be", 0.6251, 0.3227, 0.8208], ["O", 0.9835, 0.8779, 0.7813], ["O", 0.9187, 0.252, 0.8051], ["O", 0.1631, 0.5374, 0.8771], ["Be", 0.9977, 0.7652, 0.7496], ["Be", 0.7811, 0.1951, 0.7948], ["O", 0.0952, 0.0637, 0.8209], ["Be", 0.2172, 0.2397, 0.552], ["O", 0.2228, 0.9741, 0.9521], ["O", 0.4445, 0.897, 0.5903], ["Be", 0.5777, 0.3882, 0.6725], ["O", 0.7954, 0.7239, 0.8963], ["O", 0.7893, 0.7741, 0.8085], ["Be", 0.3842, 0.7132, 0.6638], ["O", 0.9865, 0.0919, 0.743], ["Be", 0.9236, 0.8183, 0.8272], ["O", 0.0989, 0.6923, 0.5713], ["O", 0.8865, 0.7212, 0.7214], ["O", 0.2242, 0.8568, 0.7984], ["Be", 0.8575, 0.2747, 0.8542], ["Be", 0.3901, 0.2334, 0.7172], ["O", 0.0227, 0.3654, 0.9184], ["O", 0.0511, 0.1674, 0.9689], ["Be", 0.035, 0.1638, 0.7846], ["O", 0.4414, 0.7649, 0.7629], ["O", 0.3886, 0.4075, 0.4646], ["Be", 0.9405, 0.7717, 0.8985], ["O", 0.4769, 0.8292, 0.6782], ["O", 0.5145, 0.0415, 0.5039], ["O", 0.6685, 0.6071, 0.5767], ["O", 0.0577, 0.0352, 0.4984], ["Be", 0.6682, 0.2757, 0.7216], ["O", 0.619, 0.5549, 0.8561], ["O", 0.131, 0.273, 0.7701], ["O", 0.871, 0.8843, 0.4754], ["O", 0.2586, 0.2836, 0.5065], ["Be", 0.2464, 0.5388, 0.6816], ["O", 0.4023, 0.5088, 0.9017], ["Be", 0.4656, 0.0344, 0.7606], ["Be", 0.5981, 0.3869, 0.5152], ["Be", 0.5663, 0.5597, 0.6077], ["Hf", 0.7836, 0.5869, 0.844], ["Hf", 0.6599, 0.9134, 0.7994], ["Be", 0.4579, 0.7562, 0.5817], ["O", 0.8541, 0.423, 0.864], ["O", 0.3623, 0.0973, 0.737], ["O", 0.4898, 0.6736, 0.624], ["O", 0.9312, 0.353, 0.7252], ["O", 0.3087, 0.9827, 0.8703], ["O", 0.0605, 0.7369, 0.6573], ["Be", 0.7472, 0.0115, 0.6185], ["Be", 0.6078, 0.6443, 0.5279], ["O", 0.8828, 0.3849, 0.4667], ["O", 0.9295, 0.5227, 0.6733], ["O", 0.5012, 0.1524, 0.8741], ["O", 0.1237, 0.6112, 0.9869], ["Be", 0.0661, 0.5734, 0.841], ["O", 0.3856, 0.8621, 0.9891], ["Be", 0.2184, 0.7986, 0.7513], ["O", 0.5141, 0.1904, 0.6032], ["O", 0.5307, 0.2564, 0.692], ["Be", 0.0173, 0.2214, 0.9169], ["O", 0.3758, 0.6134, 0.8315], ["O", 0.0415, 0.5528, 0.4985], ["O", 0.589, 0.524, 0.4915], ["Be", 0.1677, 0.8243, 0.6704], ["O", 0.4582, 0.3111, 0.9565], ["O", 0.123, 0.1255, 0.8959], ["Be", 0.5326, 0.834, 0.7272], ["Be", 0.888, 0.9896, 0.7536], ["O", 0.7125, 0.2323, 0.8457], ["Be", 0.1073, 0.5536, 0.755], ["Be", 0.3669, 0.9068, 0.6368], ["Be", 0.7704, 0.6942, 0.7599], ["O", 0.622, 0.1292, 0.9801], ["O", 0.5616, 0.8132, 0.8526], ["Be", 0.1085, 0.9358, 0.7986], ["O", 0.6854, 0.2849, 0.5012], ["O", 0.8021, 0.4947, 0.9446], ["Hf", 0.3795, 0.7971, 0.8304], ["O", 0.7092, 0.9587, 0.5694], ["O", 0.3249, 0.0376, 0.6531], ["O", 0.1192, 0.6927, 0.7485], ["Be", 0.2763, 0.8905, 0.9088], ["O", 0.7605, 0.5559, 0.7753], ["O", 0.9805, 0.6916, 0.8505], ["Be", 0.3568, 0.4, 0.5219], ["O", 0.3466, 0.3331, 0.7609], ["O", 0.5172, 0.5116, 0.7561], ["O", 0.75, 0.1719, 0.7051], ["Be", 0.6378, 0.1288, 0.8688], ["O", 0.7687, 0.9615, 0.9471], ["Be", 0.1394, 0.0827, 0.9434], ["Be", 0.0256, 0.4124, 0.6861], ["Be", 0.8395, 0.4481, 0.703], ["Be", 0.5527, 0.1554, 0.6523], ["Be", 0.9944, 0.3611, 0.7767], ["Be", 0.8301, 0.0174, 0.8953], ["Be", 0.2164, 0.3397, 0.7293], ["Be", 0.4383, 0.6278, 0.7437], ["O", 0.2884, 0.5154, 0.5447], ["Be", 0.695, 0.0333, 0.7015], ["O", 0.1722, 0.1193, 0.5702], ["O", 0.6319, 0.0371, 0.6486], ["O", 0.3679, 0.8842, 0.4655], ["O", 0.2173, 0.8915, 0.7125], ["Be", 0.2481, 0.4645, 0.5923], ["O", 0.8147, 0.9483, 0.708], ["Be", 0.0906, 0.0211, 0.5475]]}, "structure_after_r2scan": {"lattice_angstrom": [[10.88, 0.0, 0.0], [0.0, 10.88, 0.0], [0.0, 0.0, 29.954]], "sites_fractional": [["Si", 0.9801, 0.9815, 0.4563], ["Si", 0.2801, 0.2951, 0.452], ["Si", 0.9805, 0.4953, 0.455], ["Si", 0.2718, 0.7759, 0.4522], ["Si", 0.4705, 0.9884, 0.4528], ["Si", 0.7702, 0.2915, 0.456], ["Si", 0.5057, 0.4964, 0.4454], ["Si", 0.7621, 0.7867, 0.458], ["Si", 0.124, 0.3877, 0.4099], ["Si", 0.3712, 0.1353, 0.4096], ["Si", 0.1186, 0.8745, 0.4096], ["Si", 0.3829, 0.6383, 0.4073], ["Si", 0.6338, 0.3759, 0.4028], ["Si", 0.8733, 0.1317, 0.4145], ["Si", 0.6233, 0.8871, 0.4102], ["Si", 0.8666, 0.6345, 0.4122], ["Si", 0.0021, 0.2509, 0.3655], ["Si", 0.247, 0.0021, 0.3644], ["Si", 0.9979, 0.7482, 0.3638], ["Si", 0.2543, 0.5057, 0.3636], ["Si", 0.5015, 0.2493, 0.3621], ["Si", 0.7531, 0.0081, 0.3648], ["Si", 0.5081, 0.7577, 0.3623], ["Si", 0.7546, 0.5087, 0.3618], ["Si", 0.125, 0.125, 0.3178], ["Si", 0.375, 0.375, 0.3178], ["Si", 0.125, 0.625, 0.3178], ["Si", 0.375, 0.875, 0.3178], ["Si", 0.625, 0.125, 0.3178], ["Si", 0.875, 0.375, 0.3178], ["Si", 0.625, 0.625, 0.3178], ["Si", 0.875, 0.875, 0.3178], ["Si", 0.0, 0.0, 0.2724], ["Si", 0.25, 0.25, 0.2724], ["Si", 0.0, 0.5, 0.2724], ["Si", 0.25, 0.75, 0.2724], ["Si", 0.5, 0.0, 0.2724], ["Si", 0.75, 0.25, 0.2724], ["Si", 0.5, 0.5, 0.2724], ["Si", 0.75, 0.75, 0.2724], ["Si", 0.125, 0.375, 0.227], ["Si", 0.375, 0.125, 0.227], ["Si", 0.125, 0.875, 0.227], ["Si", 0.375, 0.625, 0.227], ["Si", 0.625, 0.375, 0.227], ["Si", 0.875, 0.125, 0.227], ["Si", 0.625, 0.875, 0.227], ["Si", 0.875, 0.625, 0.227], ["Si", 0.0, 0.25, 0.1816], ["Si", 0.25, 0.0, 0.1816], ["Si", 0.0, 0.75, 0.1816], ["Si", 0.25, 0.5, 0.1816], ["Si", 0.5, 0.25, 0.1816], ["Si", 0.75, 0.0, 0.1816], ["Si", 0.5, 0.75, 0.1816], ["Si", 0.75, 0.5, 0.1816], ["Si", 0.125, 0.125, 0.1362], ["Si", 0.375, 0.375, 0.1362], ["Si", 0.125, 0.625, 0.1362], ["Si", 0.375, 0.875, 0.1362], ["Si", 0.625, 0.125, 0.1362], ["Si", 0.875, 0.375, 0.1362], ["Si", 0.625, 0.625, 0.1362], ["Si", 0.875, 0.875, 0.1362], ["Si", 0.0019, 0.9914, 0.0908], ["Si", 0.2558, 0.2444, 0.0914], ["Si", 0.9971, 0.5023, 0.0917], ["Si", 0.2547, 0.7413, 0.0902], ["Si", 0.4995, 0.0015, 0.0908], ["Si", 0.7487, 0.2485, 0.0908], ["Si", 0.504, 0.4954, 0.0886], ["Si", 0.7533, 0.7479, 0.0889], ["Si", 0.1219, 0.3665, 0.0514], ["Si", 0.3761, 0.1233, 0.0422], ["Si", 0.1223, 0.8602, 0.0456], ["Si", 0.3749, 0.611, 0.0413], ["Si", 0.631, 0.3735, 0.0417], ["Si", 0.8631, 0.1061, 0.0482], ["Si", 0.6258, 0.8772, 0.0459], ["Si", 0.8764, 0.622, 0.0413], ["Si", 0.9851, 0.2431, 0.0122], ["Si", 0.2741, 0.9589, 0.0051], ["Si", 0.0219, 0.7231, 0.9949], ["Si", 0.2135, 0.5018, 0.0021], ["Si", 0.5174, 0.2369, 0.9973], ["Si", 0.718, 0.0222, 0.9955], ["Si", 0.4877, 0.7642, 0.003], ["Si", 0.792, 0.4624, 0.996], ["Be", 0.2952, 0.0024, 0.7003], ["Be", 0.4163, 0.052, 0.8529], ["Be", 0.2909, 0.6026, 0.8831], ["O", 0.2351, 0.4252, 0.955], ["O", 0.5779, 0.9742, 0.7417], ["O", 0.716, 0.7438, 0.6527], ["O", 0.248, 0.3214, 0.5918], ["Be", 0.0003, 0.0522, 0.8654], ["Be", 0.7545, 0.6892, 0.6046], ["O", 0.6604, 0.77, 0.7413], ["Hf", 0.924, 0.1671, 0.6891], ["O", 0.4863, 0.356, 0.5429], ["O", 0.8827, 0.3416, 0.9961], ["Be", 0.1429, 0.6773, 0.6172], ["Be", 0.1315, 0.4438, 0.9154], ["O", 0.3391, 0.6173, 0.6956], ["Be", 0.759, 0.8404, 0.5483], ["O", 0.0103, 0.9383, 0.5802], ["O", 0.7934, 0.0197, 0.7915], ["O", 0.2896, 0.7626, 0.8953], ["O", 0.8904, 0.1515, 0.8863], ["Be", 0.4153, 0.2592, 0.8555], ["O", 0.8521, 0.0865, 0.6301], ["Hf", 0.1856, 0.1861, 0.6367], ["O", 0.2896, 0.2078, 0.8386], ["O", 0.0602, 0.0587, 0.6576], ["Be", 0.6372, 0.4836, 0.753], ["O", 0.2723, 0.268, 0.6874], ["O", 0.9283, 0.9195, 0.8722], ["Be", 0.4969, 0.3253, 0.5917], ["O", 0.5609, 0.7401, 0.9565], ["O", 0.0366, 0.2915, 0.6577], ["Hf", 0.6534, 0.8267, 0.9104], ["O", 0.6881, 0.9954, 0.87], ["O", 0.2663, 0.7907, 0.6345], ["Be", 0.9532, 0.6568, 0.6815], ["O", 0.8462, 0.7659, 0.5776], ["O", 0.6048, 0.3401, 0.7702], ["Be", 0.9733, 0.0159, 0.6203], ["O", 0.2351, 0.7051, 0.4994], ["O", 0.1481, 0.4653, 0.7134], ["Be", 0.3767, 0.4169, 0.9391], ["O", 0.9868, 0.7763, 0.9471], ["Be", 0.5766, 0.7546, 0.6526], ["O", 0.2019, 0.5461, 0.628], ["O", 0.4648, 0.693, 0.5346], ["Be", 0.77, 0.8053, 0.7012], ["Be", 0.3399, 0.6339, 0.5252], ["Be", 0.984, 0.7984, 0.5777], ["O", 0.0396, 0.4939, 0.7954], ["Be", 0.2055, 0.0969, 0.8569], ["O", 0.4693, 0.9872, 0.811], ["Hf", 0.5347, 0.0367, 0.5643], ["Be", 0.4606, 0.4029, 0.778], ["Be", 0.1138, 0.6483, 0.5237], ["O", 0.5331, 0.4295, 0.6253], ["Be", 0.8834, 0.4211, 0.9119], ["Be", 0.4686, 0.5209, 0.859], ["O", 0.6885, 0.4201, 0.7004], ["Be", 0.2539, 0.2653, 0.7941], ["O", 0.6967, 0.7603, 0.5078], ["O", 0.4757, 0.3729, 0.8339], ["Be", 0.6085, 0.3223, 0.8204], ["O", 0.984, 0.8698, 0.7817], ["O", 0.9151, 0.2437, 0.8023], ["O", 0.1565, 0.5373, 0.8787], ["Be", 0.0044, 0.7571, 0.7511], ["Be", 0.7916, 0.1639, 0.7847], ["O", 0.0901, 0.0613, 0.8208], ["Be", 0.2133, 0.2384, 0.5513], ["O", 0.2158, 0.9774, 0.9537], ["O", 0.429, 0.9013, 0.5851], ["Be", 0.5734, 0.3876, 0.6712], ["O", 0.7877, 0.7215, 0.8972], ["O", 0.7873, 0.7647, 0.8098], ["Be", 0.3797, 0.7193, 0.6613], ["O", 0.9843, 0.0847, 0.7431], ["Be", 0.9204, 0.8137, 0.8282], ["O", 0.0881, 0.7035, 0.5699], ["O", 0.8854, 0.7182, 0.7238], ["O", 0.2223, 0.8598, 0.7998], ["Be", 0.8438, 0.2662, 0.8491], ["Be", 0.3843, 0.2288, 0.7173], ["O", 0.0143, 0.3624, 0.9161], ["O", 0.0393, 0.1683, 0.9683], ["Be", 0.0345, 0.1597, 0.7844], ["O", 0.4089, 0.766, 0.7603], ["O", 0.3897, 0.4047, 0.4644], ["Be", 0.9343, 0.7678, 0.8997], ["O", 0.4803, 0.8167, 0.6805], ["O", 0.5173, 0.0445, 0.5009], ["O", 0.6642, 0.6056, 0.5764], ["O", 0.0557, 0.0315, 0.498], ["Be", 0.649, 0.2804, 0.7258], ["O", 0.6086, 0.5539, 0.8558], ["O", 0.128, 0.2716, 0.7694], ["O", 0.8713, 0.8836, 0.4746], ["O", 0.2608, 0.2789, 0.5063], ["Be", 0.2338, 0.5382, 0.6782], ["O", 0.3958, 0.5126, 0.9043], ["Be", 0.4588, 0.0263, 0.762], ["Be", 0.6002, 0.3821, 0.5144], ["Be", 0.5574, 0.5593, 0.6055], ["Hf", 0.7731, 0.5825, 0.8454], ["Hf", 0.6564, 0.9025, 0.8018], ["Be", 0.4537, 0.7594, 0.5787], ["O", 0.838, 0.4116, 0.8625], ["O", 0.3648, 0.0889, 0.7334], ["O", 0.4839, 0.6772, 0.6209], ["O", 0.9244, 0.3526, 0.726], ["O", 0.3037, 0.9864, 0.8727], ["O", 0.0557, 0.7323, 0.6581], ["Be", 0.7339, 0.0178, 0.6233], ["Be", 0.6064, 0.6426, 0.527], ["O", 0.8842, 0.3847, 0.4679], ["O", 0.9212, 0.5223, 0.6746], ["O", 0.497, 0.154, 0.8729], ["O", 0.1194, 0.6096, 0.9863], ["Be", 0.0622, 0.5726, 0.8418], ["O", 0.3829, 0.8657, 0.9889], ["Be", 0.2421, 0.7965, 0.7526], ["O", 0.511, 0.1858, 0.6038], ["O", 0.5267, 0.2566, 0.6912], ["Be", 0.0057, 0.219, 0.9157], ["O", 0.3648, 0.6158, 0.8342], ["O", 0.0352, 0.5601, 0.4982], ["O", 0.5888, 0.5208, 0.4918], ["Be", 0.1646, 0.8167, 0.672], ["O", 0.4549, 0.3115, 0.9571], ["O", 0.11, 0.1196, 0.8962], ["Be", 0.5253, 0.8259, 0.7289], ["Be", 0.8918, 0.9733, 0.754], ["O", 0.7022, 0.2207, 0.8337], ["Be", 0.1095, 0.5512, 0.7557], ["Be", 0.3305, 0.9159, 0.6239], ["Be", 0.7683, 0.6886, 0.7618], ["O", 0.6183, 0.13, 0.9807], ["O", 0.5557, 0.8077, 0.8537], ["Be", 0.1061, 0.9334, 0.7982], ["O", 0.6892, 0.2813, 0.5013], ["O", 0.796, 0.4913, 0.9432], ["Hf", 0.3702, 0.7965, 0.8342], ["O", 0.6954, 0.9575, 0.5744], ["O", 0.31, 0.0369, 0.6491], ["O", 0.1279, 0.6892, 0.75], ["Be", 0.2683, 0.8948, 0.9113], ["O", 0.7516, 0.5502, 0.7751], ["O", 0.9763, 0.6886, 0.852], ["Be", 0.3606, 0.3944, 0.5212], ["O", 0.3462, 0.3261, 0.7601], ["O", 0.499, 0.5266, 0.7539], ["O", 0.7436, 0.1722, 0.7284], ["Be", 0.6318, 0.1259, 0.8636], ["O", 0.7623, 0.9621, 0.9468], ["Be", 0.1283, 0.0822, 0.9443], ["Be", 0.0181, 0.4143, 0.687], ["Be", 0.8307, 0.4498, 0.7052], ["Be", 0.544, 0.1539, 0.6537], ["Be", 0.9906, 0.3591, 0.777], ["Be", 0.8213, 0.0152, 0.8942], ["Be", 0.2136, 0.3374, 0.7286], ["Be", 0.4151, 0.6304, 0.7399], ["O", 0.2968, 0.5107, 0.5441], ["Be", 0.6877, 0.0303, 0.709], ["O", 0.1608, 0.1213, 0.5702], ["O", 0.6316, 0.046, 0.6578], ["O", 0.3665, 0.8861, 0.4667], ["O", 0.218, 0.8874, 0.712], ["Be", 0.2447, 0.464, 0.5896], ["O", 0.8092, 0.9444, 0.709], ["Be", 0.078, 0.0246, 0.5475]]}, "definitions": "The barrier for holes is the channel's valence edge less the insulator's, and that for electrons is the insulator's conduction edge less the channel's. By our own rule, the glass's valence edge passes over one filled level for every 20 anions, which in oxides usually puts it 0.2 to 0.7 eV under the highest, and with nitrogen can put it further. Its conduction edge passes over up to as many empty levels that are spread over fewer than ten atoms.", "run_times": ["r²SCAN and HSE06 on the channel's crystal in our DFT code (8 atoms): 26 s on 16 vCPUs (Intel Xeon).", "melt, quench and vibrations of the glass with PET-MAD, 6 runs (141 atoms): 4,063 to 6,472 s each on 4 vCPUs (AMD EPYC).", "r²SCAN relaxation of the glass in our DFT code, 6 runs (141 atoms): 141 to 442 s each on 16 vCPUs (AMD EPYC, Intel Xeon).", "levels of the glass in our DFT code, once with HSE06 and twice with dielectric-dependent PBE0, 6 runs (141 atoms): 190 to 374 s each on 16 vCPUs (AMD EPYC).", "melt and quench of the insulator on the channel with PET-MAD, 10 runs (259 atoms): 1,436 to 1,662 s each on 16 vCPUs (AMD EPYC).", "r²SCAN relaxation of the stack in our DFT code, 10 runs (259 atoms): 116 to 471 s each on 16 vCPUs (AMD EPYC, Intel Xeon)."]}